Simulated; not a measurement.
{"series": "Loss of NC4H8 from MMe2(NC4H8) as a radical, in the gas", "what_changes": "the central atom, M", "about": "These values are gathered from the members' own records, and the series may have further members that aren't given here. A pair of members is compared in the methods that have both. The methods disagree on it if two put it in opposite orders, each by more than any stated margin, and it's otherwise too close to tell if one is within that margin. Signs are counted likewise. A percentage is null where the mean size is within the margin. Agreement between methods doesn't show that they're right.", "quantities": [{"quantity": "the reaction's enthalpy at 298 K, in kJ/mol", "methods_and_checks": ["Single points, in Gaussian bases, on PBE0-D3(BJ) structures, with shared vibrational and spin–orbit terms. CCSD(T) is in a triple-zeta basis, with MP2's correction to quadruple zeta. A member may never have been made. The check that follows covers only the members that are marked as within it. On 36 measured main-group bond enthalpies (nearly all to H, halogens or alkyls, and none of them to Ga or In), ωB97M-V is off by a mean of 10 kJ/mol (3.1%), and passes the marks that were set beforehand."], "members": [{"member": "BMe2(NC4H8)", "ωB97M-V": 521.4, "PBE0-D3(BJ)": 497.3, "r²SCAN-D4": 477.4, "ωB97M(2)": 525.4, "CCSD(T)": 520.4}, {"member": "AlMe2(NC4H8)", "ωB97M-V": 398.7, "PBE0-D3(BJ)": 368.4, "r²SCAN-D4": 360.8, "ωB97M(2)": 399.2, "CCSD(T)": 397.5}, {"member": "GaMe2(NC4H8)", "ωB97M-V": 325.5, "PBE0-D3(BJ)": 311.7, "r²SCAN-D4": 301.9, "ωB97M(2)": 337.8, "CCSD(T)": 340.6}, {"member": "InMe2(NC4H8)", "ωB97M-V": 257.9, "PBE0-D3(BJ)": 241.6, "r²SCAN-D4": 229.8, "ωB97M(2)": 267.1, "CCSD(T)": 266.5}], "agreement": {"margin": 4.0, "all methods": {"on_each_member's_sign": {"agree": 4, "disagree": 0}, "on_each_pair's_order": {"agree": 6, "disagree": 0}}, "PBE0-D3(BJ) against ωB97M-V": {"on_each_member's_sign": {"agree": 4, "disagree": 0}, "on_each_pair's_order": {"agree": 6, "disagree": 0}, "mean_difference": -21.1, "mean_absolute_difference_as_percent_of_the_mean_size": 5.6, "mean_absolute_difference_in_changes_between_members_as_percent_of_their_mean_size": 6.6}, "r²SCAN-D4 against ωB97M-V": {"on_each_member's_sign": {"agree": 4, "disagree": 0}, "on_each_pair's_order": {"agree": 6, "disagree": 0}, "mean_difference": -33.4, "mean_absolute_difference_as_percent_of_the_mean_size": 8.9, "mean_absolute_difference_in_changes_between_members_as_percent_of_their_mean_size": 8.2}, "ωB97M(2) against ωB97M-V": {"on_each_member's_sign": {"agree": 4, "disagree": 0}, "on_each_pair's_order": {"agree": 6, "disagree": 0}, "mean_difference": 6.5, "mean_absolute_difference_as_percent_of_the_mean_size": 1.7, "mean_absolute_difference_in_changes_between_members_as_percent_of_their_mean_size": 4.7}, "CCSD(T) against ωB97M-V": {"on_each_member's_sign": {"agree": 4, "disagree": 0}, "on_each_pair's_order": {"agree": 6, "disagree": 0}, "mean_difference": 5.38, "mean_absolute_difference_as_percent_of_the_mean_size": 1.7, "mean_absolute_difference_in_changes_between_members_as_percent_of_their_mean_size": 6.8}}}, {"quantity": "the length of the bond that breaks, in Å", "methods_and_checks": ["Relaxed in PBE0-D3(BJ), in the DFT code. On 33 measured gas-phase bond lengths, PBE0-D3(BJ) is off by a mean of 0.009 Å (0.5%), and passes the marks that were set beforehand."], "members": [{"member": "BMe2(NC4H8)", "PBE0-D3(BJ)": 1.399}, {"member": "AlMe2(NC4H8)", "PBE0-D3(BJ)": 1.777}, {"member": "GaMe2(NC4H8)", "PBE0-D3(BJ)": 1.82}, {"member": "InMe2(NC4H8)", "PBE0-D3(BJ)": 2.031}]}]}